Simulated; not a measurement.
{"formula": "C6H12ClNO3", "space_group": "P2_1", "property": "refractive index and optical absorption", "method": {"name": "r²SCAN+rVV10 by independent particles, moved to HSE06's gap, without excitons, local fields, phonons or spin–orbit coupling", "program": "dft", "known_error": "In our tests on three crystals of molecules or rare-gas atoms the refractive index was 6 to 9% too high, partly because their relaxed cells are denser than the measured ones."}, "notes": ["The onsets rest on HSE06's gap, which is too narrow in such crystals, and leave out excitons, which lower a real edge and so take back much of that error, or reverse it. In our two tests, that gap lay 0.3 and 0.4 eV above the measured edge of absorption.", "The remaining notes are on the crystal's structure and ground state.", "In a crystal of molecules, the gap in r²SCAN+rVV10 was typically 35 to 45% narrower than by G₀W₀ in our tests."], "structure": {"cell": {"a": 5.611, "b": 10.101, "c": 7.184, "beta": 106.39}, "sites": [["C", "2a", 0.0462, 0, 0.4899], ["C", "2a", 0.055, 0.7982, 0.8825], ["C", "2a", 0.084, 0.9355, 0.8067], ["C", "2a", 0.1373, 0.5828, 0.4397], ["C", "2a", 0.166, 0.5076, 0.2644], ["C", "2a", 0.2797, 0.0174, 0.9468], ["H", "2a", -0.0129, 0.8089, 0.011], ["H", "2a", 0.0533, 0.6806, 0.4021], ["H", "2a", 0.0818, 0.2428, 0.2286], ["H", "2a", 0.1993, 0.5711, 0.152], ["H", "2a", 0.2247, 0.0301, 0.0794], ["H", "2a", 0.2959, 0.1139, 0.8836], ["H", "2a", 0.3181, 0.4363, 0.3101], ["H", "2a", 0.3385, 0.6443, 0.7191], ["H", "2a", 0.3854, 0.7506, 0.0546], ["H", "2a", 0.455, 0.5102, 0.6343], ["H", "2a", 0.4603, 0.9685, 0.9813], ["H", "2a", 0.4843, 0.6634, 0.5431], ["O", "2a", 0.087, 0.0085, 0.3343], ["O", "2a", 0.1664, 0.9174, 0.6293], ["O", "2a", 0.2788, 0.7243, 0.9263], ["N", "2a", 0.3708, 0.6013, 0.5966], ["Cl", "2a", 0.4053, 0.2892, 0.655]], "relaxed_in": "r²SCAN+rVV10", "starting_structure": "a measured one from the Crystallography Open Database"}, "values": {"refractive_index_at_long_wavelengths": 1.61, "electronic_permittivity": 2.61, "refractive_index_at_589_nm": 1.63, "refractive_index_at_589_nm_by_polarisation": {"nearly perpendicular to the bc plane": 1.6, "along b": 1.61, "at 5° from c": 1.68}, "birefringence_at_long_wavelengths": 0.076, "birefringence_at_589_nm": 0.08, "abbe_number": 62, "onset_of_direct_absorption_at_1_per_μm_eV": 6.34, "onset_above_band_gap_eV": 0.14, "onset_of_direct_absorption_at_10_per_μm_eV": 6.75, "direct_absorption_at_589_nm_per_μm": 0, "efficiency_of_an_ideal_solar_cell_0.5_μm_thick_by_direct_absorption_percent": 0.0}, "ground_state": {"method": "r²SCAN+rVV10", "program": "dft", "energy_above_hull_meV_per_atom": 146, "magnetic_order": "none"}, "notes_on_the_results": {"notes": ["Every transition is moved up by 1.11 eV, which makes the least direct gap 6.28 eV, as in HSE06. The band gap in HSE06 is 6.20 eV, and without phonons nothing is absorbed between the two.", "The transition across r²SCAN+rVV10's least direct gap, at Γ, is weak: its Kane energy 2|p|²/m is 0.06 eV, as a mean over polarisations. That is summed over the 2 transitions within about 0.03 eV of the lowest. The first transition at that point whose mean Kane energy is 1 eV or more lies 1.25 eV higher.", "The polarisations' onsets lie close together: their spread, from where one reaches 1 per μm to where all do, is 0.05 eV.", "Up to 13 eV, the mean ε₂, smoothed by 0.1 eV, has peaks of 0.51 at 6.8 eV, 1.7 at 7.8 eV and 3.5 at 11.3 eV."]}, "run_times": {"this_property": ["HSE06 single point with band energies (46 atoms, 12 k-points, bands at 8 k-points): 31 s on 16 vCPUs (AMD EPYC).", "r²SCAN+rVV10 single point with independent-particle optics (46 atoms, 40 k-points, 168 bands, k·p interpolation between the k-points): 25 s on 16 vCPUs (AMD EPYC).", "r²SCAN+rVV10 single point with independent-particle optics (46 atoms, 40 k-points, 1 k-point for the optics, 71 empty bands): 37 s on 16 vCPUs (Intel Xeon).", "Together these used 25 vCPU-minutes."]}}